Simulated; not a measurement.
{"formula": "In2NpI4Br2", "space_group": "C2/m", "property": "effective masses", "method": {"name": "r²SCAN+rVV10 without spin–orbit coupling or phonons, as the bare bands' conductivity masses, averaged over each edge's carriers at 300 K", "program": "The DFT code and BoltzTraP2 26.3.1", "known_error": "We have no test on magnets or on bands as narrow as its electrons', whose masses depend strongly on the functional, and whose real carriers often hop as small polarons."}, "notes": ["A carrier's mass is the harmonic mean over directions.", "The distance to the next band is the least at one k-point, among the states within 0.1 eV of the edge.", "A density-of-states mass is that of one band with both spins which would hold as many carriers.", "The moments are held in their order, which a real crystal may have lost at 300 K. Another order, even of nearly the same energy, can halve or double a heavy mass.", "In reality an actinide's 5f bands are much changed by spin–orbit coupling and by correlation, which are left out, so the figures for any edge that is made of them are only a rough guide.", "Coordinates of k are in the reciprocal axes of the conventional cell.", "The remaining notes are on the crystal's structure and ground state.", "A partly filled 5f shell has several states in r²SCAN, and a calculation can end in one that is up to 0.1 eV per atom above the lowest, with another gap and another ranking of the magnetic orders.", "The ground state's moments on neptunium are the spins alone, without the orbital moments that spin–orbit coupling brings. The real moments on neptunium, and their order, may be quite different, or they may vanish.", "r²SCAN puts the filled 5f levels of neptunium too high and the empty ones too low, so the real gap may be much wider than r²SCAN's, as it was by 1.5 to 2 eV in our tests of three dioxides.", "The ground state's two gaps alone don't show whether spin–orbit coupling has inverted the bands.", "With spin–orbit coupling a gap in r²SCAN+rVV10 is usually too narrow, unless the bands are inverted, so it needn't be nearer the real one than the gap without.", "r²SCAN+rVV10 can choose the wrong magnetic order, or give one to a crystal that really has none."], "caution": "Some of these results are doubtful; see the notes after them.", "values": {"electron_mass_mₑ": 6.0, "electron_masses_by_direction_mₑ": {"at 4° from a": 4.0, "along b": 5.0, "at 4° from the normal to the ab plane": 20}, "electron_density_of_states_mass_mₑ": 6.6, "effective_density_of_conduction_states_at_300_K_per_cm3": 4.3e+20, "conduction_bottom_at": "zone-boundary point k = (1, 0, −0.5)", "distance_to_the_next_conduction_band_of_its_spin_eV": 0.0, "distance_to_the_conduction_bottom_of_the_other_spin_eV": 0.74, "hole_mass_mₑ": 1.3, "hole_masses_by_direction_mₑ": {"at 3° from the normal to the ab plane": 1.1, "along b": 1.2, "at 3° from a": 1.7}, "hole_density_of_states_mass_mₑ": 1.3, "effective_density_of_valence_states_at_300_K_per_cm3": 3.6e+19, "valence_top_at": "zone-boundary point k = (0.5, 0.5, −0.5)", "distance_to_the_next_valence_band_of_its_spin_eV": 0.15, "distance_to_the_valence_top_of_the_other_spin_eV": 0.21}, "structure": {"cell": {"a": 13.268, "b": 8.166, "c": 6.729, "beta": 101.42}, "sites": [["In", "4i", 0.3063, 0, 0.7828], ["Np", "2a", 0, 0, 0], ["I", "8j", 0.1041, 0.256, 0.7917], ["Br", "4i", 0.1635, 0, 0.3154]], "relaxed_in": "r²SCAN+rVV10", "starting_structure": "a calculated one from the Alexandria database"}, "ground_state": {"method": "r²SCAN+rVV10", "program": "dft", "energy_above_hull_meV_per_atom": 126, "magnetic_order": "ferromagnetic", "kind_of_order_is_decided_in_this_method": false}, "notes_on_the_results": {"notes": ["Spin–orbit coupling, which is left out, takes much of r²SCAN+rVV10's gap, so the real masses may be far from these, and even several times lighter.", "The conduction band comes within 0.02 eV of its bottom at the zone-boundary point k = (0.5, 0.5, −0.5) too.", "The gap of these bands, 1.04 eV, is well under HSE06's, 1.82, so their edges may be other states than the real ones, or have other shapes.", "The remaining notes are on the crystal's structure and ground state.", "The crystal's relaxation moved far from the starting structure.", "The magnetic order is undecided, since the lowest states are too close to rank with confidence.", "The gap depends on the order: in r²SCAN+rVV10 and on the same k-points, another state, with opposed spins and no net moment, has a gap that is 0.07 eV wider.", "Spin–orbit coupling takes the ground state's largest spin moment from 3.02 to 0.82 μB."]}, "run_times": {"this_property": ["r²SCAN+rVV10 single point with band energies, 5 runs (9 atoms, 120 k-points, spin-polarised): from 93 s (bands at 46 k-points) to 3.3 min (bands at 320 k-points) on 16 vCPUs (Intel Xeon), summing to 12 min.", "BoltzTraP2, band interpolation and Boltzmann transport (9 atoms, 9 bands, 565 irreducible k-points): 7 s on 4 vCPUs (Intel Xeon).", "Together these used 3.1 vCPU-hours."]}}